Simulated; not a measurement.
{"material": "amorphous SiO₂/largely crystalline HfO₂ with an oxide layer of 50% Sc and 50% Zr", "family": "dipole layers between amorphous silica and largely crystalline hafnia", "design": {"dopant": "Sc", "codopant": "Zr", "share": 50}, "added_cations_1e14_per_cm2": {"Sc": 3.63, "Zr": 3.63}, "method": "Learned potentials made this structure. NEP89 quenched the two films, and PET-MAD relaxed them, and then, with every mass set to 25 u, melted the middle of the stack at 5000 K, held it at 3200 K for 4.5 ps, cooled it to 1400 K in 9 ps and then to 100 K, and relaxed it. r²SCAN at 500 eV (PAW, Γ point, dipole correction) then relaxed it for up to 12 steps, towards 0.12 eV/Å. Atoms tagged 0 stayed where the potentials put them, and those tagged 2 moved as one body. The undoped stacks' and crystalline oxides' values were calculated beforehand in the DFT code, with the same PAW files. A threshold shift is the vacuum step of a blank, which is the same stack with a layer of HfO₂, less this stack's.", "check_against_measurements": "This method missed its check: for six elements, differences between mean shifts were 0.32 V off, where 0.25 was allowed and predicting no change gives 0.44. That supports a large change's direction, and not its size. The other quantities are unchecked. Measured with Sc alone, in other stacks: −0.05 V for a whole film of its oxide, with fixed charge taken out (Adachi et al., ECS Transactions 11(4), 157, 2007). No measured shift was compared for Zr.", "limits": "There is no silicon channel, gate metal or fixed charge, and the layer was put at the interface by hand. The potentials have no explicit long-range electrostatics. PET-MAD's energies favour large dipoles more than r²SCAN's do, so it probably exaggerates differences between layers. The slab's free faces can set its gap. The melt's height is fixed by an assumed volume for each oxide, which the added thickness mostly repeats.", "note": "This is one small glass. Its step scatters from glass to glass by 0.6 to 1.2 V, depending on the layer, so only the mean of many is a prediction. A state's shares are as the DFT code divides it among the atoms, and another division would give other shares.", "zero_of_the_shifts": "The blank only adds HfO₂ to HfO₂, which should shift nothing, yet its vacuum step lies 0.26 ± 0.05 V from that of the stack with no layer, for an unknown cause. So the zero of these shifts is unsure by about that much, and those from the blank were mostly more negative than the measured ones. This layer's mean shift is negative from the blank and positive from the stack with no layer, so the calculation doesn't show which way it moves a threshold.", "threshold_shift_of_all_cells_V": {"mean": -0.01, "standard_error": 0.059, "cells": 127, "mean_from_the_stack_with_no_layer": 0.251}, "r2SCAN": {"vacuum_step_hafnia_less_silica_eV": -1.077, "slab_gap_eV": 3.756, "highest_filled_state_shares": {"O": 0.94, "Si": 0.0, "Hf": 0.05, "Zr": 0.02, "Sc": 0.0}, "lowest_empty_state_shares": {"O": 0.34, "Si": 0.01, "Hf": 0.21, "Zr": 0.38, "Sc": 0.07}, "threshold_shift_V": 0.31, "largest_force_left_eV_per_angstrom": 0.087, "dopants": {"Sc": {"effective_coordination_number": 4.71, "oxygen_bond_angstrom": 2.085, "share_of_its_oxygens_on_Si": 0.44, "share_of_its_oxygens_on_Hf": 0.67}, "Zr": {"effective_coordination_number": 5.1, "oxygen_bond_angstrom": 2.066, "share_of_its_oxygens_on_Si": 0.33, "share_of_its_oxygens_on_Hf": 0.67}}, "Si_O_Si_bridges": 42, "oxygens_on_one_Si": 12, "O_O_bonds": 0}, "structure_from_the_learned_potentials": {"cell_angstrom": [10.5, 10.5, 29.0], "elements": "O Si Si O O Si Si O O Si O O O O O O Si Si O O O O O Si O O O O O Si O O Si Si Si O O O O O Si O Si O O Si O Si O O O O O O Si Si Si O Si O Si O O O O O Si Si Si O O O O O Hf O O O O O Hf O Hf O Hf O O O O Hf O O O O O Hf O Hf Hf O Hf O O Hf Hf O O O O Hf O O Hf O O Hf Hf O Hf Hf O Hf Hf O O O Hf O O O O Hf O Hf O O Hf Hf O O O O O O O O O Zr Sc O O O O Zr Zr O Sc O O Zr O O O Sc O Sc", "tags": "1000100101101101111100110000111110100111001011001001100111001011001001112222122121212212112222211222212112121122122112121111112121122112221111111111111111111111111111", "positions_angstrom": [[2.548, 2.205, 14.185], [0.858, 0.258, 6.612], [0.683, 7.931, 6.264], [0.767, 7.976, 7.894], [4.439, 0.256, 14.714], [5.648, 7.048, 6.519], [1.409, 3.101, 6.677], [5.068, 7.083, 12.9], [6.904, 7.275, 5.466], [3.513, 1.055, 11.373], [0.207, 9.239, 12.252], [8.52, 2.298, 8.14], [4.519, 1.757, 12.504], [4.398, 0.359, 10.222], [2.857, 6.079, 7.984], [2.667, 10.399, 12.158], [1.96, 7.828, 14.57], [4.157, 1.781, 14.15], [8.797, 7.768, 11.202], [1.842, 8.744, 10.263], [10.346, 3.455, 6.419], [1.143, 9.414, 5.73], [0.266, 1.141, 14.116], [9.428, 9.24, 11.202], [4.306, 6.373, 5.863], [8.108, 4.556, 6.918], [7.948, 8.412, 7.551], [8.141, 2.042, 5.666], [8.575, 10.338, 12.04], [7.842, 2.708, 9.558], [8.961, 5.24, 11.819], [1.874, 4.713, 10.107], [5.142, 6.862, 11.328], [8.178, 8.204, 5.93], [5.4, 9.643, 10.634], [1.36, 10.481, 8.135], [1.685, 6.778, 5.736], [2.471, 2.083, 10.72], [6.599, 9.499, 9.569], [2.3, 7.97, 12.948], [8.206, 0.493, 6.22], [6.148, 6.028, 7.667], [9.307, 3.632, 11.924], [6.993, 0.261, 7.315], [5.798, 5.704, 15.844], [1.778, 9.064, 11.865], [1.627, 2.932, 8.264], [8.802, 3.104, 6.743], [9.979, 9.582, 9.723], [5.395, 8.51, 7.248], [6.852, 3.969, 9.169], [9.188, 3.124, 10.398], [4.105, 5.894, 10.59], [9.749, 0.4, 6.734], [2.838, 5.842, 6.39], [2.403, 3.239, 9.603], [8.232, 6.303, 10.801], [6.635, 6.359, 10.992], [6.639, 9.308, 7.983], [1.596, 1.596, 6.044], [0.906, 2.588, 13.839], [2.412, 4.269, 6.104], [4.648, 8.24, 10.594], [7.034, 1.672, 10.496], [9.667, 7.594, 5.741], [8.064, 9.692, 5.225], [3.246, 5.324, 9.386], [0.899, 9.18, 8.985], [7.376, 5.182, 8.235], [8.428, 5.997, 9.207], [0.328, 3.285, 12.482], [3.86, 3.811, 9.091], [4.53, 6.652, 21.964], [4.2, 8.402, 23.774], [3.051, 10.152, 23.348], [7.008, 4.902, 23.728], [8.234, 5.279, 19.513], [9.453, 8.405, 23.772], [7.051, 10.156, 21.769], [3.46, 7.702, 15.183], [0.387, 1.403, 22.242], [2.722, 3.59, 18.737], [5.644, 4.902, 22.25], [5.895, 8.589, 20.102], [3.054, 3.152, 23.346], [1.756, 4.908, 23.724], [4.783, 1.197, 17.402], [7.057, 6.646, 21.767], [1.112, 7.244, 18.079], [7.839, 9.771, 19.759], [4.527, 3.152, 21.955], [4.526, 10.155, 21.964], [9.778, 6.656, 21.959], [1.755, 1.403, 23.714], [9.452, 4.908, 23.775], [4.641, 10.025, 19.051], [3.094, 8.805, 19.729], [8.307, 6.653, 23.352], [5.642, 1.405, 22.253], [9.45, 1.398, 23.77], [8.305, 3.154, 23.357], [4.569, 9.121, 17.323], [1.802, 3.156, 21.762], [0.806, 3.283, 19.064], [7.431, 3.321, 19.643], [7.057, 3.153, 21.77], [9.245, 6.944, 17.238], [9.778, 3.157, 21.966], [3.097, 0.824, 19.314], [6.145, 0.229, 16.23], [9.771, 10.153, 21.953], [7.011, 8.402, 23.72], [7.566, 6.962, 15.96], [1.802, 10.15, 21.761], [1.806, 6.652, 21.762], [9.083, 1.289, 17.784], [6.657, 6.599, 19.657], [4.196, 1.407, 23.774], [4.666, 7.184, 16.814], [3.054, 6.652, 23.35], [0.585, 3.625, 15.02], [9.87, 6.505, 19.19], [1.375, 10.174, 19.52], [9.785, 0.036, 16.174], [0.307, 4.811, 17.712], [8.308, 5.04, 15.607], [0.392, 4.907, 22.247], [0.567, 1.944, 17.43], [1.758, 8.405, 23.719], [6.138, 3.499, 18.046], [0.578, 8.231, 20.193], [8.305, 10.152, 23.35], [7.008, 1.407, 23.729], [2.361, 6.993, 19.633], [5.545, 1.435, 20.093], [4.198, 4.898, 23.769], [0.391, 8.406, 22.244], [5.64, 8.404, 22.25], [0.611, 5.142, 20.133], [0.525, 1.441, 20.096], [5.809, 4.823, 20.189], [8.102, 1.281, 19.659], [6.59, 7.136, 17.726], [7.362, 0.325, 14.363], [0.978, 6.663, 15.107], [1.523, 9.867, 17.503], [5.841, 9.884, 12.178], [4.374, 2.549, 18.834], [6.557, 3.772, 16.059], [8.4, 7.811, 19.771], [7.522, 1.776, 16.56], [6.92, 10.046, 18.01], [9.159, 3.148, 18.612], [7.075, 1.172, 12.473], [10.333, 5.186, 15.93], [5.256, 2.709, 14.871], [1.262, 0.72, 16.036], [1.179, 9.176, 15.06], [6.157, 8.462, 15.393], [10.464, 8.624, 16.8], [3.935, 6.468, 18.506], [8.215, 2.814, 12.824], [9.669, 9.886, 18.637], [4.922, 8.744, 13.874], [8.965, 8.29, 15.142], [9.286, 10.092, 14.221]]}, "structure_after_r2SCAN": {"cell_angstrom": [10.5, 10.5, 29.0], "elements": "O Si Si O O Si Si O O Si O O O O O O Si Si O O O O O Si O O O O O Si O O Si Si Si O O O O O Si O Si O O Si O Si O O O O O O Si Si Si O Si O Si O O O O O Si Si Si O O O O O Hf O O O O O Hf O Hf O Hf O O O O Hf O O O O O Hf O Hf Hf O Hf O O Hf Hf O O O O Hf O O Hf O O Hf Hf O Hf Hf O Hf Hf O O O Hf O O O O Hf O Hf O O Hf Hf O O O O O O O O O Zr Sc O O O O Zr Zr O Sc O O Zr O O O Sc O Sc", "tags": "1000100101101101111100110000111110100111001011001001100111001011001001112222122121212212112222211222212112121122122112121111112121122112221111111111111111111111111111", "positions_angstrom": [[2.542, 2.522, 14.038], [0.858, 0.258, 6.612], [0.683, 7.931, 6.264], [0.767, 7.976, 7.894], [4.411, 0.562, 14.596], [5.648, 7.048, 6.519], [1.409, 3.101, 6.677], [5.021, 7.306, 12.86], [6.904, 7.275, 5.466], [3.487, 1.16, 11.301], [0.178, 9.433, 12.18], [8.52, 2.298, 8.14], [4.491, 1.943, 12.367], [4.366, 0.493, 10.127], [2.857, 6.079, 7.984], [2.704, 10.476, 12.113], [1.894, 8.102, 14.51], [4.133, 2.072, 14.01], [8.722, 7.905, 11.184], [1.838, 8.78, 10.251], [10.346, 3.455, 6.419], [1.143, 9.414, 5.73], [0.272, 1.428, 13.981], [9.374, 9.374, 11.158], [4.306, 6.373, 5.863], [8.108, 4.556, 6.918], [7.948, 8.412, 7.551], [8.141, 2.042, 5.666], [8.519, 10.481, 11.975], [7.854, 2.734, 9.544], [8.861, 5.392, 11.776], [1.79, 4.784, 10.079], [5.067, 7.028, 11.299], [8.178, 8.204, 5.93], [5.366, 9.784, 10.573], [1.36, 10.481, 8.135], [1.685, 6.778, 5.736], [2.358, 2.138, 10.718], [6.594, 9.549, 9.558], [2.212, 8.076, 12.892], [8.206, 0.493, 6.22], [6.148, 6.028, 7.667], [9.259, 3.806, 11.86], [6.993, 0.261, 7.315], [5.729, 6.048, 15.747], [1.746, 9.185, 11.822], [1.627, 2.932, 8.264], [8.802, 3.104, 6.743], [9.965, 9.615, 9.673], [5.395, 8.51, 7.248], [6.852, 3.969, 9.169], [9.179, 3.236, 10.354], [3.991, 6.052, 10.619], [9.749, 0.4, 6.734], [2.838, 5.842, 6.39], [2.338, 3.308, 9.616], [8.148, 6.45, 10.758], [6.545, 6.498, 10.917], [6.639, 9.308, 7.983], [1.596, 1.596, 6.044], [0.898, 2.882, 13.726], [2.412, 4.269, 6.104], [4.591, 8.392, 10.533], [7.034, 1.699, 10.445], [9.667, 7.594, 5.741], [8.064, 9.692, 5.225], [3.194, 5.39, 9.425], [0.899, 9.18, 8.985], [7.376, 5.182, 8.235], [8.385, 6.06, 9.19], [0.3, 3.563, 12.377], [3.825, 3.875, 9.197], [4.46, 7.081, 21.815], [4.13, 8.831, 23.626], [2.982, 10.581, 23.2], [6.939, 5.331, 23.58], [8.163, 5.676, 19.379], [9.383, 8.834, 23.623], [6.982, 10.585, 21.621], [3.395, 8.049, 15.114], [0.318, 1.832, 22.094], [2.653, 3.984, 18.565], [5.574, 5.331, 22.102], [5.837, 9.016, 19.954], [2.984, 3.581, 23.198], [1.687, 5.337, 23.576], [4.743, 1.573, 17.252], [6.988, 7.075, 21.619], [1.032, 7.625, 17.956], [7.796, 10.176, 19.632], [4.458, 3.581, 21.807], [4.456, 10.584, 21.816], [9.709, 7.085, 21.81], [1.685, 1.832, 23.566], [9.382, 5.337, 23.627], [4.563, 10.428, 18.91], [3.019, 9.22, 19.573], [8.238, 7.082, 23.203], [5.573, 1.834, 22.105], [9.38, 1.827, 23.622], [8.236, 3.582, 23.208], [4.57, 9.511, 17.188], [1.732, 3.585, 21.614], [0.746, 3.676, 18.927], [7.362, 3.72, 19.485], [6.988, 3.582, 21.622], [9.173, 7.28, 17.115], [9.708, 3.586, 21.818], [3.018, 1.236, 19.137], [6.1, 0.563, 16.11], [9.702, 10.582, 21.805], [6.941, 8.831, 23.572], [7.512, 7.292, 15.834], [1.732, 10.579, 21.613], [1.737, 7.081, 21.614], [9.008, 1.672, 17.637], [6.591, 7.004, 19.523], [4.127, 1.836, 23.626], [4.63, 7.551, 16.715], [2.984, 7.08, 23.201], [0.551, 3.906, 14.911], [9.788, 6.899, 19.068], [1.302, 10.592, 19.368], [9.73, 0.385, 16.047], [0.275, 5.175, 17.573], [8.232, 5.361, 15.476], [0.323, 5.336, 22.099], [0.515, 2.293, 17.313], [1.689, 8.834, 23.57], [6.079, 3.885, 17.893], [0.514, 8.648, 20.052], [8.236, 10.581, 23.202], [6.938, 1.836, 23.581], [2.28, 7.403, 19.5], [5.46, 1.859, 19.942], [4.129, 5.327, 23.621], [0.322, 8.835, 22.095], [5.57, 8.833, 22.102], [0.552, 5.55, 19.993], [0.45, 1.853, 19.964], [5.733, 5.235, 20.04], [8.026, 1.693, 19.506], [6.543, 7.524, 17.594], [7.35, 0.567, 14.279], [0.922, 6.952, 15.062], [1.473, 10.204, 17.36], [5.782, 10.061, 12.112], [4.307, 2.948, 18.657], [6.513, 4.121, 15.902], [8.339, 8.215, 19.629], [7.456, 2.149, 16.399], [6.92, 10.438, 17.864], [9.092, 3.546, 18.438], [7.002, 1.355, 12.436], [10.262, 5.471, 15.803], [5.241, 3.023, 14.669], [1.194, 1.058, 15.932], [1.111, 9.471, 14.93], [6.102, 8.779, 15.267], [10.396, 8.969, 16.686], [3.879, 6.884, 18.403], [8.179, 2.981, 12.755], [9.628, 10.292, 18.516], [4.847, 9.013, 13.778], [8.925, 8.608, 15.021], [9.3, 10.371, 14.098]]}, "run_times": ["melt and quench of 2 cells with the learned potential PET-MAD, 64 runs (166 atoms): 2,042 to 5,586 s each on 4 vCPUs (AMD EPYC, Intel Xeon).", "r²SCAN relaxation, 128 runs (166 atoms): 121 to 901 s each on 16 vCPUs (AMD EPYC, Intel Xeon).", "HSE06 single point, 4 runs (166 atoms): 577 to 1,641 s each on 16 vCPUs (AMD EPYC, Intel Xeon)."]}